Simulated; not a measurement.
{"formula": "TiTa3C2As2", "space_group": "P3m1", "property": "plasma frequency and Fermi velocity", "method": {"name": "r²SCAN", "program": "The DFT code and BoltzTraP2 26.3.1", "known_error": "In our tests on 28 metals, its plasma frequencies missed the measured ones by 13% in the median and were mostly too high, most of all in the magnets Fe and FeSn, at 1.7 and 2.6 times the measured."}, "notes": ["BoltzTraP2 interpolated the bands from 216 irreducible k-points. The sums over the Fermi surface are at 300 K, without spin–orbit coupling. The plasma frequency is Drude's, unscreened. All electrons are taken to have one mean free path λ, which isn't calculated. Correlations that make electrons heavier are left out."], "structure": {"cell": {"a": 3.304, "c": 11.793}, "sites": [["Ti", "1a", 0, 0, 0], ["Ta", "1a", 0, 0, 0.3074], ["Ta", "1b", "1/3", "2/3", 0.4993], ["Ta", "1b", "1/3", "2/3", 0.8121], ["C", "1c", "2/3", "1/3", 0.4035], ["C", "1c", "2/3", "1/3", 0.9081], ["As", "1a", 0, 0, 0.6558], ["As", "1b", "1/3", "2/3", 0.1524]], "relaxed_in": "r²SCAN", "starting_structure": "a calculated one from the Open Quantum Materials Database"}, "values": {"plasma_frequency_eV": 4.23, "rms_fermi_velocity_1e5_m_per_s": 6.18, "resistivity_times_mean_free_path_1e-16_ohm_m2": 17.7, "lowest_plasma_frequency_eV": 4.05, "highest_plasma_frequency_eV": 4.57, "resistivity_times_mean_free_path_along_best_axis_1e-16_ohm_m2": 15.4, "resistivity_times_mean_free_path_along_worst_axis_1e-16_ohm_m2": 19.2}, "ground_state": {"method": "r²SCAN", "program": "dft", "energy_above_hull_meV_per_atom": 9, "magnetic_order": "none"}, "notes_on_the_results": {"notes": ["The plasma frequency is 4.05 eV in the ab plane and 4.57 along c, with a root mean square of 4.23. On their own k-mesh, these sums have 0.25 states per eV and atom at the Fermi level.", "The resistivity times λ is 19.2 × 10⁻¹⁶ Ω m² in the ab plane and 15.4 along c, with a harmonic mean of 17.7."]}, "run_times": {"this_property": ["r²SCAN single point with band energies (8 atoms, 576 k-points, bands at 88 k-points): 24 s on 4 vCPUs (AMD EPYC).", "r²SCAN single point with band energies, 2 runs (8 atoms, 576 k-points): 11 s (bands at 216 k-points) and 21 s (bands at 320 k-points) on 16 vCPUs (AMD EPYC).", "BoltzTraP2, band interpolation and Boltzmann transport, 2 runs (8 atoms, 5 bands): 10 s (216 irreducible k-points) and 11 s (88 irreducible k-points) on 4 vCPUs (AMD EPYC).", "Together these used 12 vCPU-minutes."]}}